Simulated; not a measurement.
{"formula": "PbAlCl5", "space_group": "C2/c", "property": "refractive index and optical absorption", "method": {"name": "r²SCAN+rVV10 by independent particles, moved to HSE06's gap, without excitons, local fields, phonons or spin–orbit coupling", "program": "dft", "known_error": "In our tests on 54 crystals with direct gaps over 1.2 eV, it missed the refractive index measured below the gap by 3% on average, while Abbe numbers were about a quarter too high, and absorption near the edge was often only half the measured."}, "notes": ["If p, d or f levels of Pb form a band edge, spin–orbit coupling mixes them, which can shrink the spread between polarisations.", "The onsets share the error of HSE06's gap. In our tests on ten halides of Tl or Pb, HSE06 without spin–orbit coupling missed the measured gap by 0.3 eV on average, either way.", "In our tests on five halides of Tl or Pb, HSE06's gap with the coupling was 0.4 to 1.0 eV narrower than the measured one.", "Coordinates of k are in the reciprocal axes of the conventional cell.", "The remaining notes are on the crystal's structure and ground state.", "Without spin–orbit coupling, the gap in r²SCAN+rVV10 of a halide of Tl or Pb is typically about 10% too narrow.", "With spin–orbit coupling a gap in r²SCAN+rVV10 is usually too narrow, so it needn't be nearer the real one than the gap without."], "caution": "Some of these results are doubtful; see the notes after them.", "values": {"refractive_index_at_long_wavelengths": 1.78, "electronic_permittivity": 3.18, "refractive_index_at_589_nm": 1.83, "refractive_index_at_589_nm_by_polarisation": {"nearly perpendicular to the bc plane": 1.78, "along b": 1.79, "at 5° from c": 1.92}, "birefringence_at_long_wavelengths": 0.112, "birefringence_at_589_nm": 0.138, "abbe_number": 22, "onset_of_direct_absorption_at_1_per_μm_eV": 4.07, "onset_above_band_gap_eV": 0.01, "onset_of_direct_absorption_at_10_per_μm_eV": 4.18, "direct_absorption_at_589_nm_per_μm": 0, "efficiency_of_an_ideal_solar_cell_0.5_μm_thick_by_direct_absorption_percent": 0.0}, "structure": {"cell": {"a": 10.351, "b": 9.38, "c": 10.408, "beta": 118.64}, "sites": [["Pb", "4a", 0, 0, 0], ["Al", "4e", 0, 0.4284, 0.25], ["Cl", "4e", 0, 0.9035, 0.25], ["Cl", "8f", 0.0331, 0.304, 0.437], ["Cl", "8f", 0.1869, 0.4332, 0.8167]], "relaxed_in": "r²SCAN+rVV10", "starting_structure": "a calculated one from the Alexandria database"}, "ground_state": {"method": "r²SCAN+rVV10", "program": "dft", "energy_above_hull_meV_per_atom": 89, "magnetic_order": "none"}, "notes_on_the_results": {"notes": ["Every transition is moved up by 0.49 eV, which makes the least direct gap 4.07 eV, as in HSE06. That is also its band gap, to within 0.02 eV.", "The transition across r²SCAN+rVV10's least direct gap, at a point near k = (0, 0.25, 0), is allowed: its Kane energy 2|p|²/m is 2.01 eV, as a mean over polarisations.", "Some polarisation reaches 1 per μm at 4.07 eV, and at 4.36 eV all of them do, a spread of 0.29 eV. The first polarisation lies at 5° from c and the last along b, 90° apart.", "Up to 11 eV, the mean ε₂, smoothed by 0.1 eV, has peaks of 1.1 at 4.4 eV, 2.7 at 5.3 eV, 3.6 at 6.4 eV and 2.5 at 8.3 eV.", "Spin–orbit coupling, which is left out, narrows the least direct gap by 0.82 eV, and may move the onsets by as much."]}, "run_times": {"this_property": ["HSE06 single point with band energies (14 atoms, 12 k-points, bands at 6 k-points): 10 s on 16 vCPUs (AMD EPYC).", "r²SCAN+rVV10 single point with independent-particle optics (14 atoms, 36 k-points, 18-point k-mesh for the optics, 129 bands, k·p interpolation between the k-points): 40 s on 4 vCPUs (AMD EPYC).", "r²SCAN+rVV10 single point with independent-particle optics (14 atoms, 36 k-points, 1 k-point for the optics, 37 empty bands): 23 s on 4 vCPUs (AMD EPYC).", "Together these used 6.9 vCPU-minutes."]}}